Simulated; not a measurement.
{"formula": "Y2Ti2O7", "space_group": "Cmc2_1", "property": "Raman spectrum", "method": {"name": "harmonic modes at Γ, from force constants, Born charges and Raman tensors by perturbation theory in r²SCAN, with Placzek's formula for a powder's areas at 532 nm and 300 K, off resonance", "program": "The DFT code, with our own scripts for the modes, their symmetries and their areas", "known_error": "In our tests on 40 insulators, half of 110 measured Raman lines were met within 1.4%, and nine in ten within 7%; the line of largest area was the one that is measured strongest in 8 of 10 crystals (whose spectra we took from memory), and no efficiency was set against a measured one."}, "notes": ["Strongest means of largest area. Widths aren't calculated, and a narrow line may stand taller.", "Only a few kinds of bond are examined in naming a mode's motion, so it may also stretch others.", "Stability away from Γ wasn't calculated.", "The remaining notes are on the crystal's structure and ground state.", "In a wide-gap oxide of Ti, V, Nb, Ta, Mo or W, the gap in r²SCAN is typically 0 to 15% below the measured edge of absorption, by our tests."], "caution": "Some of these results are doubtful; see the notes after them.", "values": {"lines_allowed_by_symmetry": 63, "strongest_line_cm-1": 888, "strongest_line_percent_of_area": 9, "strongest_line_efficiency_1e-9_per_cm_per_sr": 170, "total_efficiency_1e-9_per_cm_per_sr": 1900, "lines": [{"frequency_cm-1": 52, "symmetry": "B2", "area_percent_of_strongest": 21, "kinetic_energy_and_motion": "O 38%, Y 34%, Ti 28%"}, {"frequency_cm-1": 75, "symmetry": "B1", "area_percent_of_strongest": 12, "kinetic_energy_and_motion": "Y 67%, O 20%"}, {"frequency_cm-1": 76, "symmetry": "A1", "area_percent_of_strongest": 29, "kinetic_energy_and_motion": "Y 69%, Ti 16%, O 15%"}, {"frequency_cm-1": 90, "symmetry": "B2", "area_percent_of_strongest": 10, "kinetic_energy_and_motion": "Y 55%, O 28%, Ti 17%"}, {"frequency_cm-1": 93, "symmetry": "A2", "area_percent_of_strongest": 12, "kinetic_energy_and_motion": "Y 69%, Ti 16%"}, {"frequency_cm-1": 106, "symmetry": "A1", "area_percent_of_strongest": 29, "kinetic_energy_and_motion": "Y 84%"}, {"frequency_cm-1": 110, "symmetry": "A2", "area_percent_of_strongest": 27, "kinetic_energy_and_motion": "Y 81%"}, {"frequency_cm-1": 127, "symmetry": "A1", "area_percent_of_strongest": 16, "kinetic_energy_and_motion": "Y 80%"}, {"frequency_cm-1": 143, "symmetry": "A2", "area_percent_of_strongest": 2, "kinetic_energy_and_motion": "O 45%, Y 31%, Ti 24%"}, {"frequency_cm-1": 146, "symmetry": "B2", "area_percent_of_strongest": "<1", "kinetic_energy_and_motion": "Y 77%"}, {"frequency_cm-1": 155, "symmetry": "B2", "area_percent_of_strongest": 6, "kinetic_energy_and_motion": "Y 63%, O 31%"}, {"frequency_cm-1": 155, "symmetry": "B1", "area_percent_of_strongest": 2, "kinetic_energy_and_motion": "Y 37%, O 35%, Ti 28%"}, {"frequency_cm-1": 168, "symmetry": "A1", "area_percent_of_strongest": 22, "kinetic_energy_and_motion": "O 56%, Ti 35%"}, {"frequency_cm-1": 177, "symmetry": "B1", "area_percent_of_strongest": 19, "kinetic_energy_and_motion": "Ti 45%, Y 30%, O 25%"}, {"frequency_cm-1": 187, "symmetry": "A2", "area_percent_of_strongest": 28, "kinetic_energy_and_motion": "Ti 73%, O 23%"}, {"frequency_cm-1": 193, "symmetry": "A1", "area_percent_of_strongest": 11, "kinetic_energy_and_motion": "O 41%, Y 33%, Ti 25%"}, {"frequency_cm-1": 197, "symmetry": "B2", "area_percent_of_strongest": 6, "kinetic_energy_and_motion": "O 38%, Y 37%, Ti 25%"}, {"frequency_cm-1": 203, "symmetry": "A1", "area_percent_of_strongest": 9, "kinetic_energy_and_motion": "O 50%, Ti 31%, Y 19%"}, {"frequency_cm-1": 220, "symmetry": "B1", "area_percent_of_strongest": 1, "kinetic_energy_and_motion": "O 79%"}, {"frequency_cm-1": 226, "symmetry": "B2", "area_percent_of_strongest": 1, "kinetic_energy_and_motion": "O 39%, Ti 32%, Y 28%"}, {"frequency_cm-1": 233, "symmetry": "A1", "area_percent_of_strongest": 42, "kinetic_energy_and_motion": "O 71%, Ti 26%"}, {"frequency_cm-1": 253, "symmetry": "B2", "area_percent_of_strongest": 12, "kinetic_energy_and_motion": "O 67%, Ti 23%"}, {"frequency_cm-1": 255, "symmetry": "A1", "area_percent_of_strongest": 20, "kinetic_energy_and_motion": "O 56%, Y 31%"}, {"frequency_cm-1": 258, "symmetry": "A2", "area_percent_of_strongest": 66, "kinetic_energy_and_motion": "O 49%, Ti 49%"}, {"frequency_cm-1": 268, "symmetry": "B2", "area_percent_of_strongest": 2, "kinetic_energy_and_motion": "O 63%, Y 22%"}, {"frequency_cm-1": 284, "symmetry": "A2", "area_percent_of_strongest": 23, "kinetic_energy_and_motion": "O 84%"}, {"frequency_cm-1": 295, "symmetry": "A1", "area_percent_of_strongest": 38, "kinetic_energy_and_motion": "O 87%"}, {"frequency_cm-1": 296, "symmetry": "B1", "area_percent_of_strongest": 9, "kinetic_energy_and_motion": "O 74%, Ti 24%"}, {"frequency_cm-1": 301, "symmetry": "B2", "area_percent_of_strongest": 8, "kinetic_energy_and_motion": "O 96%"}, {"frequency_cm-1": 316, "symmetry": "B1", "area_percent_of_strongest": 32, "kinetic_energy_and_motion": "O 55%, Ti 45%"}, {"frequency_cm-1": 324, "symmetry": "A2", "area_percent_of_strongest": "<1", "kinetic_energy_and_motion": "O 94%"}, {"frequency_cm-1": 324, "symmetry": "A1", "area_percent_of_strongest": 45, "kinetic_energy_and_motion": "O 84%"}, {"frequency_cm-1": 338, "symmetry": "B2", "area_percent_of_strongest": 8, "kinetic_energy_and_motion": "O 67%, Ti 31%"}, {"frequency_cm-1": 369, "symmetry": "A1", "area_percent_of_strongest": 27, "kinetic_energy_and_motion": "O 88%"}, {"frequency_cm-1": 376, "symmetry": "B2", "area_percent_of_strongest": 11, "kinetic_energy_and_motion": "O 62%, Ti 33%"}, {"frequency_cm-1": 386, "symmetry": "B2", "area_percent_of_strongest": 15, "kinetic_energy_and_motion": "O 75%, Ti 22%"}, {"frequency_cm-1": 387, "symmetry": "A1", "area_percent_of_strongest": 34, "kinetic_energy_and_motion": "O 78%, Ti 21%"}, {"frequency_cm-1": 398, "symmetry": "A1", "area_percent_of_strongest": 20, "kinetic_energy_and_motion": "O 69%, Ti 30%"}, {"frequency_cm-1": 399, "symmetry": "B1", "area_percent_of_strongest": 12, "kinetic_energy_and_motion": "O 97%"}, {"frequency_cm-1": 401, "symmetry": "A2", "area_percent_of_strongest": 44, "kinetic_energy_and_motion": "O 92%"}, {"frequency_cm-1": 442, "symmetry": "A2", "area_percent_of_strongest": "<1", "kinetic_energy_and_motion": "O 96%"}, {"frequency_cm-1": 444, "symmetry": "A1", "area_percent_of_strongest": 6, "kinetic_energy_and_motion": "O 72%, Ti 26%"}, {"frequency_cm-1": 448, "symmetry": "B1", "area_percent_of_strongest": 7, "kinetic_energy_and_motion": "O 96%"}, {"frequency_cm-1": 453, "symmetry": "A1", "area_percent_of_strongest": 3, "kinetic_energy_and_motion": "O 91%"}, {"frequency_cm-1": 456, "symmetry": "B2", "area_percent_of_strongest": 4, "kinetic_energy_and_motion": "O 81%, Ti 17%"}, {"frequency_cm-1": 463, "symmetry": "B2", "area_percent_of_strongest": "<1", "kinetic_energy_and_motion": "O 75%, Ti 22%"}, {"frequency_cm-1": 490, "symmetry": "B2", "area_percent_of_strongest": 2, "kinetic_energy_and_motion": "O 91%"}, {"frequency_cm-1": 494, "symmetry": "A1", "area_percent_of_strongest": 10, "kinetic_energy_and_motion": "O 83%, Ti 16%"}, {"frequency_cm-1": 517, "symmetry": "B2", "area_percent_of_strongest": "<1", "kinetic_energy_and_motion": "O 79%, Ti 19%"}, {"frequency_cm-1": 545, "symmetry": "A1", "area_percent_of_strongest": 12, "kinetic_energy_and_motion": "O 77%, Ti 23%; stretches Ti–O"}, {"frequency_cm-1": 567, "symmetry": "B2", "area_percent_of_strongest": 5, "kinetic_energy_and_motion": "O 92%; stretches Ti–O"}, {"frequency_cm-1": 579, "symmetry": "A2", "area_percent_of_strongest": 5, "kinetic_energy_and_motion": "O 96%; stretches Ti–O"}, {"frequency_cm-1": 582, "symmetry": "B1", "area_percent_of_strongest": 16, "kinetic_energy_and_motion": "O 97%; stretches Ti–O"}, {"frequency_cm-1": 611, "symmetry": "A1", "area_percent_of_strongest": 21, "kinetic_energy_and_motion": "O 89%; stretches Ti–O"}, {"frequency_cm-1": 616, "symmetry": "A2", "area_percent_of_strongest": 61, "kinetic_energy_and_motion": "O 94%; stretches Ti–O"}, {"frequency_cm-1": 629, "symmetry": "B2", "area_percent_of_strongest": 6, "kinetic_energy_and_motion": "O 85%; stretches Ti–O"}, {"frequency_cm-1": 632, "symmetry": "B1", "area_percent_of_strongest": 18, "kinetic_energy_and_motion": "O 94%; stretches Ti–O"}, {"frequency_cm-1": 638, "symmetry": "A1", "area_percent_of_strongest": 60, "kinetic_energy_and_motion": "O 89%; stretches Ti–O"}, {"frequency_cm-1": 669, "symmetry": "B2", "area_percent_of_strongest": 4, "kinetic_energy_and_motion": "O 87%; stretches Ti–O"}, {"frequency_cm-1": 752, "symmetry": "B2", "area_percent_of_strongest": 8, "kinetic_energy_and_motion": "O 84%, Ti 15%; stretches Ti–O"}, {"frequency_cm-1": 776, "symmetry": "A1", "area_percent_of_strongest": 31, "kinetic_energy_and_motion": "O 81%, Ti 19%; stretches Ti–O"}, {"frequency_cm-1": 844, "symmetry": "B2", "area_percent_of_strongest": 3, "kinetic_energy_and_motion": "O 80%, Ti 19%; stretches Ti–O"}, {"frequency_cm-1": 888, "symmetry": "A1", "area_percent_of_strongest": 100, "kinetic_energy_and_motion": "O 76%, Ti 23%; stretches Ti–O"}], "optical_modes_by_where_symmetry_allows_them": {"Raman": "11A2", "Raman and infrared": "21A1 + 10B1 + 21B2"}, "mean_electronic_permittivity": 4.81}, "structure": {"cell": {"a": 3.704, "b": 25.003, "c": 5.611}, "sites": [["Y", "4a", 0, 0.0472, 0], ["Y", "4a", 0, 0.206, 0.4433], ["Ti", "4a", 0, 0.3377, 0.5011], ["Ti", "4a", 0, 0.4338, 0.0271], ["O", "4a", 0, 0.046, 0.5845], ["O", "4a", 0, 0.1476, 0.0683], ["O", "4a", 0, 0.2771, 0.707], ["O", "4a", 0, 0.2982, 0.235], ["O", "4a", 0, 0.3711, 0.8945], ["O", "4a", 0, 0.4113, 0.3652], ["O", "4a", 0, 0.4789, 0.7551]], "relaxed_in": "r²SCAN", "starting_structure": "a guess, made by putting other elements into another crystal's structure, and relaxing or resizing it with learned potentials"}, "ground_state": {"method": "r²SCAN", "program": "dft", "energy_above_hull_meV_per_atom": 61, "magnetic_order": "none"}, "notes_on_the_results": {"notes": ["The line at 258 cm⁻¹ is 66% as strong as the strongest, so the calculation's error could make them change places.", "In the vibration at 888 cm⁻¹, with the largest move of an atom taken as 0.1 Å, the first-order changes of length include −0.04 to +0.13 Å for Ti–O (1.74 to 1.99 Å long, and changing most at 1.74) and −0.06 to +0.01 Å for Y–O (2.25 to 2.69 Å long, and changing most at 2.69).", "For the three strongest lines, the sites with at least 15% of the kinetic energy are: O5 (67%) and Ti2 (21%) in the A1 line at 888 cm⁻¹; Ti2 (48%) and O5 (29%) in the A2 line at 258 cm⁻¹; O1 (74%) in the A2 line at 616 cm⁻¹. An element's sites are numbered in the structure's order.", "Polar modes are given at their transverse frequencies, with only the Raman area that is scattered within about 15 cm⁻¹ of those. Their longitudinal and oblique waves scatter at other frequencies, up to 897 cm⁻¹, and are left out of the lines, the total and the shares.", "The remaining notes are on the crystal's structure and ground state.", "The crystal lies 61 meV per atom above another structure of this formula, one built by analogy with a form of Nd₂Ti₂O₇, in space group P2_1.", "Another structure of this formula, a measured one (COD 4030878) in space group Fd-3m, lies 52 meV per atom below the crystal."]}, "run_times": {"this_property": ["r²SCAN DFPT Γ-point phonons, permittivity and Born charges with their ground state (22 atoms, 48 k-points, further k-points of its own for the field's response): 82 s on 16 vCPUs (Intel Xeon).", "r²SCAN DFPT Γ-point phonons with their ground state (22 atoms, 160 k-points): 3.1 min on 16 vCPUs (Intel Xeon).", "r²SCAN DFPT Raman tensors and χ⁽²⁾ with their ground state (22 atoms, 15 k-points, 144-point k-mesh for the density and further k-points of its own for the field's response): 2.3 min on 16 vCPUs (Intel Xeon).", "Together these used 1.8 vCPU-hours."]}}